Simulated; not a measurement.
{"formula": "C4H20FO4P", "space_group": "I4_1/a", "property": "refractive index and optical absorption", "method": {"name": "r²SCAN+rVV10 by independent particles, moved to HSE06's gap, without excitons, local fields, phonons or spin–orbit coupling", "program": "dft", "known_error": "In our tests on three crystals of molecules or rare-gas atoms the refractive index was 6 to 9% too high, partly because their relaxed cells are denser than the measured ones."}, "notes": ["The onsets rest on HSE06's gap, which is too narrow in such crystals, and leave out excitons, which lower a real edge and so take back much of that error, or reverse it. In our two tests, that gap lay 0.3 and 0.4 eV above the measured edge of absorption.", "The remaining notes are on the crystal's structure and ground state.", "In a crystal of molecules, the gap in r²SCAN+rVV10 was typically 35 to 45% narrower than by G₀W₀ in our tests."], "values": {"refractive_index_at_long_wavelengths": 1.53, "electronic_permittivity": 2.34, "refractive_index_at_589_nm": 1.54, "birefringence_at_long_wavelengths": 0.005, "birefringence_at_589_nm": 0.005, "abbe_number": 76, "onset_of_direct_absorption_at_1_per_μm_eV": 8.09, "onset_above_band_gap_eV": 0.11, "onset_of_direct_absorption_at_10_per_μm_eV": 8.93, "direct_absorption_at_589_nm_per_μm": 0, "efficiency_of_an_ideal_solar_cell_0.5_μm_thick_by_direct_absorption_percent": 0.0}, "structure": {"origin_choice": 2, "cell": {"a": 10.748, "c": 7.858}, "sites": [["C", "16f", 0.0888, 0.1476, 0.9937], ["H", "16f", 0.0272, 0.1021, 0.9026], ["H", "16f", 0.0483, 0.4086, 0.3248], ["H", "16f", 0.091, 0.3685, 0.6612], ["H", "16f", 0.1339, 0.0784, 0.0744], ["H", "16f", 0.1577, 0.4917, 0.596], ["P", "4a", 0, 0.25, 0.125], ["O", "16f", 0.1424, 0.4399, 0.6969], ["F", "4b", 0, 0.25, 0.625]], "relaxed_in": "r²SCAN+rVV10", "starting_structure": "a measured one from the Crystallography Open Database"}, "ground_state": {"method": "r²SCAN+rVV10", "program": "dft", "energy_above_hull_meV_per_atom": 52, "magnetic_order": "none"}, "notes_on_the_results": {"notes": ["Every transition is moved up by 1.38 eV, which makes the least direct gap 8.00 eV, as in HSE06. That is also its band gap, to within 0.02 eV.", "The transition across r²SCAN+rVV10's least direct gap, at Γ, is allowed: its Kane energy 2|p|²/m is 1.22 eV, as a mean over polarisations (1.8 across c and 0.00 along c). That is summed over the 4 transitions within about 0.03 eV of the lowest.", "Some polarisation reaches 1 per μm at 8.04 eV, and at 8.76 eV all of them do, a spread of 0.72 eV. By axis, it is first reached at 8.04 eV across c and 8.76 eV along c.", "Up to 15 eV, the mean ε₂, smoothed by 0.1 eV, has peaks of 1.2 at 9.2 eV, 3.7 at 11.3 eV, 3.9 at 12.5 eV and 3.1 at 13.7 eV.", "The remaining notes are on the crystal's structure and ground state.", "Its volume ends 9% smaller than in the measured structure from which it began. The calculation leaves out thermal and zero-point expansion."]}, "run_times": {"this_property": ["HSE06 single point with band energies (60 atoms, 3×3×3 k-mesh, bands at 4 k-points): 23 s on 16 vCPUs (AMD EPYC).", "r²SCAN+rVV10 single point with independent-particle optics (60 atoms, 45 k-points, 210 bands, k·p interpolation between the k-points): 35 s on 16 vCPUs (AMD EPYC).", "r²SCAN+rVV10 single point with independent-particle optics (60 atoms, 45 k-points, 1 k-point for the optics, 100 empty bands): 11 s on 16 vCPUs (AMD EPYC).", "Together these used 18 vCPU-minutes."]}}